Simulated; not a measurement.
{"formula": "LaRh4Bi", "space_group": "F-43m", "property": "Bader charges", "method": {"name": "r²SCAN, with Bader's analysis of the density", "program": "our DFT code", "known_error": "In our tests on over 100 crystals, our DFT code's and VASP's mean charges of an element differed by 0.01 e in the median, and by about 0.3 e at most, in perchlorates, where our DFT code's match a calculation with all the electrons."}, "notes": ["A Bader charge is not an oxidation state: in a salt it's usually smaller, and in an alloy it also counts how the atoms share the space.", "Our own script averages the atoms' charges, and gives any maximum of the density on a bond between two like atoms of a non-metal or metalloid to those atoms.", "Electrons between the atoms, as in an electride, count as an atom's unless the density has a maximum there.", "The values leave out spin–orbit coupling."], "values": {"mean_charges_e": {"La": 1.44, "Rh": -0.46, "Bi": 0.39}, "mean_basin_volumes_Å3": {"La": 18.9, "Rh": 17.3, "Bi": 21.8}}, "structure": {"cell": {"a": 7.607}, "sites": [["La", "4a", 0, 0, 0], ["Rh", "16e", 0.6237, 0.6237, 0.6237], ["Bi", "4c", 0.25, 0.25, 0.25]], "relaxed_in": "r²SCAN", "starting_structure": "a calculated one from the Alexandria database"}, "ground_state": {"method": "r²SCAN", "program": "our DFT code", "energy_above_hull_meV_per_atom": 101, "magnetic_order": "none"}, "notes_on_the_results": {"notes": ["The remaining notes are on the crystal's structure and ground state.", "Spin–orbit coupling takes the ground state's density of states at the Fermi level from 0.48 to 0.61 per eV per atom."]}, "run_times": {"this_property": ["Our DFT code, r²SCAN single point with Bader charges (6 atoms, 9×9×9 k-mesh): 14 s on 4 vCPUs (AMD EPYC)."]}}